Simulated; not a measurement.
{"series": "Co at charge +1 in amorphous films", "what_changes": "the film", "about": "These values are gathered from the members' own records, and the series may have further members that aren't given here. A pair of members is compared in the methods that have both. The methods disagree on it if two put it in opposite orders, each by more than any stated margin, and it's otherwise too close to tell if one is within that margin. Signs are counted likewise. A percentage is null where the mean size is within the margin. Agreement between methods doesn't show that they're right.", "quantities": [{"quantity": "the barrier to moving 10 Å from the lowest site, in eV", "methods_and_checks": ["Plane-wave PAW DFT, at Γ, as means over one to four periodic amorphous cells. The cells were quenched by a learned potential, or built by bond switching with an assumed chemistry and annealed by one, and then relaxed by DFT. r²SCAN found the structures. The other methods are single points at its lowest sites and its one or two highest tops, and may themselves prefer others. DD-PBE0 is PBE0 with 1/ε∞ of exact exchange. The guest is one added atom, and a charge is the whole cell's. The barriers missed their check, as singly charged ions' barriers in SiO₂ and As₂Se₃ were about a quarter too low, and most other films and charges are unchecked. Cells scatter by about 20%, and barriers over 2.8 eV are usually too high, as lower chains are missed."], "members": [{"member": "amorphous AlN", "note": "Some have doubts on their state or path.", "r²SCAN": 2.62, "r²SCAN+rVV10": 2.61, "PBEsol": 2.36, "HSE06": 2.61, "DD-PBE0": 2.6}, {"member": "amorphous Al₃O₃N", "note": "Some have doubts on their state or path.", "r²SCAN": 2.28, "r²SCAN+rVV10": 2.3, "HSE06": 2.24, "DD-PBE0": 2.25}, {"member": "amorphous As₂Se₃", "note": "Some have doubts on their state or path.", "r²SCAN+rVV10": 1.2, "PBEsol": 1.05}, {"member": "amorphous GeSe", "note": "Some have doubts on their state or path.", "r²SCAN": 1.5, "r²SCAN+rVV10": 1.51, "PBEsol": 1.73, "HSE06": 1.05}, {"member": "amorphous GeSe₂", "note": "Some have doubts on their state or path.", "r²SCAN": 1.08, "r²SCAN+rVV10": 1.08, "PBEsol": 1.3, "HSE06": 1.0, "DD-PBE0": 1.02}, {"member": "amorphous Ge₂As₃Se₅", "note": "Some have doubts on their state or path.", "r²SCAN": 1.17, "r²SCAN+rVV10": 1.17, "PBEsol": 1.26, "HSE06": 1.11, "DD-PBE0": 1.1}, {"member": "amorphous La₂O₃", "note": "Cell 2 partly crystallised and is left out, though other metals' means in this film may include it.", "PBEsol": 2.07, "HSE06": 2.3}, {"member": "amorphous MgAl₂O₄", "HSE06": 1.72, "DD-PBE0": 1.68}, {"member": "amorphous MgSiO₃", "r²SCAN+rVV10": 1.81, "PBEsol": 1.66, "HSE06": 1.73, "DD-PBE0": 1.71}, {"member": "amorphous SiOCN with 11% H", "r²SCAN": 1.17, "HSE06": 0.98}, {"member": "amorphous SiO₂", "note": "r²SCAN's cells give 0.51, 0.50, 0.73 and 0.77.", "HSE06": 0.59, "DD-PBE0": 0.6}, {"member": "amorphous SiO₂ of low density", "note": "r²SCAN's cells give 0.67 and 0.69.", "r²SCAN": 0.68}, {"member": "amorphous SiO₂ of ordinary density, built by bond switching", "note": "r²SCAN's cells give 0.91 and 0.72.", "r²SCAN": 0.81, "PBEsol": 0.86, "HSE06": 0.81, "DD-PBE0": 0.86}, {"member": "amorphous SiO₂ with one OH group to six Si", "PBEsol": 0.86, "HSE06": 0.88, "DD-PBE0": 0.92}, {"member": "amorphous SiOₓ with x = 1.5", "note": "r²SCAN's cells give 0.94 and 2.56. Some have doubts on their state or path.", "PBEsol": 1.81, "HSE06": 1.58, "DD-PBE0": 1.37}, {"note": "r²SCAN's cells give 0.82 and 0.78.", "PBEsol": 0.81}, {"member": "amorphous Si₂N₂O", "note": "Some have doubts on their state or path.", "PBEsol": 1.66, "DD-PBE0": 1.59}, {"member": "amorphous Si₃N₄", "note": "Some have doubts on their state or path.", "r²SCAN": 2.54, "r²SCAN+rVV10": 2.58, "PBEsol": 2.28, "HSE06": 2.57, "DD-PBE0": 2.57}, {"member": "amorphous Si₄O₅N₂", "r²SCAN": 1.74, "r²SCAN+rVV10": 1.73, "PBEsol": 1.86, "HSE06": 1.6, "DD-PBE0": 1.51}, {"member": "amorphous Y₂O₃", "note": "Some have doubts on their state or path. Cell 1 partly crystallised and is left out, though other metals' means in this film may include it.", "PBEsol": 1.84, "HSE06": 2.01, "DD-PBE0": 2.02}, {"member": "amorphous ZrO₂", "r²SCAN+rVV10": 2.13, "PBEsol": 1.78}, {"member": "amorphous silicon oxycarbide with 9% C and no H", "r²SCAN+rVV10": 1.2, "HSE06": 1.05, "DD-PBE0": 1.06}, {"member": "amorphous sp²-bonded BN", "note": "Some have doubts on their state or path.", "r²SCAN": 1.7, "r²SCAN+rVV10": 1.72, "PBEsol": 1.85, "HSE06": 1.59, "DD-PBE0": 1.6}, {"member": "borophosphosilicate glass with three B and two P to 14 Si", "r²SCAN": 1.72, "r²SCAN+rVV10": 1.7, "PBEsol": 1.58, "HSE06": 1.77, "DD-PBE0": 1.85}, {"member": "borosilicate glass with four B to 15 Si", "note": "r²SCAN's cells give 0.72 and 0.80.", "PBEsol": 0.68, "HSE06": 0.7}, {"member": "densified amorphous SiO₂", "note": "r²SCAN's cells give 0.64 and 0.75.", "r²SCAN": 0.7, "PBEsol": 0.68, "DD-PBE0": 0.68}, {"member": "fluorosilicate glass (SiOF) with 7% F", "note": "r²SCAN's cells give 0.65, 0.52 and 0.52.", "r²SCAN": 0.56, "r²SCAN+rVV10": 0.55, "PBEsol": 0.61, "HSE06": 0.57, "DD-PBE0": 0.56}, {"member": "hydrogenated amorphous silicon carbonitride (SiCN:H) with 21% H", "note": "Some have doubts on their state or path.", "r²SCAN": 2.79, "r²SCAN+rVV10": 2.77, "PBEsol": 2.65, "DD-PBE0": 2.63}, {"member": "hydrogenated amorphous silicon carbonitride (SiCN:H) with 39% H", "note": "Some have doubts on their state or path."}, {"member": "hydrogenated amorphous silicon nitride (SiN:H) with 20% H", "r²SCAN": 1.71, "r²SCAN+rVV10": 1.72, "PBEsol": 1.81, "HSE06": 1.57, "DD-PBE0": 1.56}, {"member": "organosilicate glass (SiCOH) with CH₂ as a quarter of its bridges", "note": "r²SCAN's cells give 0.76, 0.93 and 0.76.", "r²SCAN+rVV10": 0.85, "PBEsol": 0.84}, {"member": "organosilicate glass (SiCOH) with one methyl group to each Si", "note": "Some have doubts on their state or path.", "r²SCAN+rVV10": 0.92, "DD-PBE0": 0.98}, {"member": "organosilicate glass (SiCOH) with one methyl group to three Si", "note": "r²SCAN's cells give 0.76, 0.94 and 0.45.", "DD-PBE0": 0.7}, {"member": "organosilicate glass (SiCOH) with two methyl groups to three Si", "note": "r²SCAN's cells give 0.74, 0.80, 0.62 and 0.97.", "HSE06": 0.71}, {"member": "phosphosilicate glass with one P to eight Si", "r²SCAN": 1.06, "r²SCAN+rVV10": 1.05, "PBEsol": 1.09, "HSE06": 1.08, "DD-PBE0": 1.13}, {"member": "porous organosilicate glass (SiCOH) with two methyl groups to three Si", "note": "r²SCAN's cells give 0.79, 0.99 and 0.58. Some have doubts on their state or path.", "PBEsol": 0.71}, {"member": "silicon-rich hydrogenated amorphous silicon nitride (SiN:H) with 13% H", "note": "Some have doubts on their state or path.", "r²SCAN": 2.31, "r²SCAN+rVV10": 2.28, "PBEsol": 2.52, "DD-PBE0": 2.12}]}]}